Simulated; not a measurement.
{"formula": "Rh2SbO6", "space_group": "P4_2/mnm", "property": "electric field gradients and quadrupole couplings", "method": {"name": "r²SCAN", "program": "dft", "known_error": "In our tests on 74 crystals, none a known magnet or with a U, 83 quadrupole couplings lay typically 10% from the measured ones, but small ones can be far off, and in four salts with nearly degenerate d orbitals Fe's Mössbauer splittings were mostly 1.6 to 3 times too large."}, "notes": ["The gradients are for atoms at rest. Vzz is the tensor's principal value of largest size. A coupling is the size of eQVzz/h, for the isotope's tabulated quadrupole moment Q (Stone, IAEA, INDC(NDS)-0833, 2021). A site's number counts its element's sites in the structure's order.", "Spin–orbit coupling is left out, which can move the gradients at and beside Sb. In our tests it moved some heavy elements' by next to nothing, and Bi's in Bi₂Se₃ by over half.", "The gradients are those of the magnetic state, whose order, uneven filling of the orbitals or slight distortion can give a site a gradient or an asymmetry that the structure's symmetry forbids. Where it makes a site's atoms differ, the largest is given. An NQR line leaves out the hyperfine field of that order, which would split it.", "The remaining notes are on the crystal's structure and ground state.", "Without a U, r²SCAN can turn an insulating oxide or halide with moments into a metal.", "r²SCAN can give a metal moments that are too large, or that the real one lacks, and can choose the wrong order."], "caution": "Some of these results are doubtful; see the notes after them.", "values": {"sites": {"Rh": {"Vzz_1e21_V_per_m2": -2.38, "asymmetry": 0.8}, "Sb": {"Vzz_1e21_V_per_m2": 7.51, "asymmetry": 0.24, "Vzz_axis": "at right angles to c", "isotope": "121Sb", "quadrupole_coupling_size_MHz": 98.6, "highest_NQR_line_MHz": 29.2}, "O1": {"Vzz_1e21_V_per_m2": -12.5, "asymmetry": 0.3, "isotope": "17O", "quadrupole_coupling_size_MHz": 7.71, "highest_NQR_line_MHz": 2.27}, "O2": {"Vzz_1e21_V_per_m2": -13.3, "asymmetry": 0.12, "isotope": "17O", "quadrupole_coupling_size_MHz": 8.21, "highest_NQR_line_MHz": 2.45}}}, "structure": {"cell": {"a": 4.571, "c": 9.368}, "sites": [["Rh", "4e", 0, 0, 0.3322], ["Sb", "2a", 0, 0, 0], ["O", "4f", 0.3071, 0.3071, 0], ["O", "8j", 0.3063, 0.3063, 0.3341]], "relaxed_in": "r²SCAN", "starting_structure": "a calculated one from the Alexandria database"}, "ground_state": {"method": "r²SCAN", "program": "dft", "energy_above_hull_meV_per_atom": 6, "magnetic_order": "ferromagnetic"}, "notes_on_the_results": {"notes": ["By Löwdin's projections, Sb's p orbital along the axis of Vzz holds 0.57 electrons, and the two across it 0.58 each on average. These counts move charge from anions to cations, so they compare only between sites with like neighbours, and to about 0.03 electron. In our tests an imbalance of under 0.2 electron followed the gradient poorly.", "At Rh, O1 and O2, a coarser mesh of k-points may change the gradient by up to a quarter, or by 0.04 × 10²¹ V/m² where it is small."]}, "run_times": {"this_property": ["r²SCAN single point with electric field gradients, 2 runs (18 atoms, spin-polarised): 25 s (486 k-points) and 38 s (968 k-points) on 16 vCPUs (AMD EPYC).", "r²SCAN single point (18 atoms, 512 k-points, spin-polarised): 30 s on 16 vCPUs (AMD EPYC).", "Together these used 25 vCPU-minutes."]}}